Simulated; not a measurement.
{"formula": "AgGeF6", "space_group": "C2/m", "property": "band gap", "method": {"name": "HSE06, without phonons or spin–orbit coupling", "program": "dft", "known_error": "We have no test on such magnets, and in our tests on 44 magnetic insulators of 3d metals HSE06 missed the measured gap by 0.7 eV on average."}, "notes": ["Whether the gap is direct is judged in the zone of the magnetic cell, which is twice as large as the crystal's primitive cell and folds its bands.", "The remaining notes are on the crystal's structure and ground state.", "r²SCAN+rVV10 can choose the wrong magnetic order, or give one to a crystal that really has none."], "caution": "The crystal's structure or ground state is in some doubt; see the notes after the results.", "values": {"band_gap_eV": 2.53, "gap_type": "indirect, but nearly direct", "least_direct_gap_eV": 2.55, "sizes_of_the_largest_moments_within_atomic_spheres_μB": {"Ag": 0.67}}, "structure": {"cell": {"a": 8.418, "b": 6.001, "c": 5.058, "beta": 122.46}, "sites": [["Ag", "2a", 0, 0, 0], ["Ge", "2d", 0, 0.5, 0.5], ["F", "4i", 0.259, 0, 0.4243], ["F", "8j", 0.0692, 0.2914, 0.7913]], "relaxed_in": "r²SCAN+rVV10", "starting_structure": "a calculated one from the Alexandria database"}, "ground_state": {"method": "r²SCAN+rVV10", "program": "dft", "energy_above_hull_meV_per_atom": 31, "band_gap_eV": 0.69, "magnetic_order": "antiferromagnetic", "kind_of_order_is_decided_in_this_method": false}, "notes_on_the_results": {"notes": ["The remaining notes are on the crystal's structure and ground state.", "The crystal's relaxation moved far from the starting structure.", "The crystal's strongest bonds, judged by their lengths, formed chains before its relaxation, and now form a three-dimensional network.", "Started from a learned potential's guess instead, DFT relaxes the crystal into another form, with space group P-1 and 12.44 Å³ per atom, which is 31 meV per atom lower.", "The crystal lies 31 meV per atom above another structure of this formula, one built by analogy with a form of AgSnF₆, in space group P-1."]}, "run_times": {"this_property": ["HSE06 single point with band energies (16 atoms, 32 k-points, bands at 5 k-points, spin-polarised): 31 s on 16 vCPUs (AMD EPYC)."]}}